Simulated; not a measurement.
{"formula": "CsCdBr3", "space_group": "P6_3/mmc", "property": "point defect", "of": {"defect": "Br vacancy"}, "method": {"name": "HSE06 supercell at one k-point, with the atoms held where r²SCAN+rVV10 left them after a search in PBEsol, and corrected for its size", "program": "VASP 6.6.1, with our DFT code for the band gap and the permittivities, and pydefect 0.10.1 for the correction", "known_error": "Seven anion vacancies' levels were 0.5 eV from measured ones on average."}, "notes": ["Charges from +1 to −1 were calculated, in a supercell of 50 atoms whose images lie 10.1 Å apart. There, at one mean-value k-point, away from Γ, VASP relaxed seven defect structures with PBEsol, and then, with r²SCAN+rVV10, the best at each charge that the defect held. A relaxation stops, often at its first step in the second functional, once it is predicted to gain under 4 meV more in the first or 8 meV in the second, and that gain is counted. One that runs out of steps may have up to 50 meV left. The size correction (after Kumagai and Oba) uses a static permittivity of 6.8 to 10.9 by axis.", "The remaining notes are on the crystal's structure and ground state.", "The gap of a halide in r²SCAN+rVV10 is typically 25 to 35% too narrow, by our tests."], "caution": "Some of these results are doubtful; see the notes after them.", "structure": {"cell": {"a": 7.637, "c": 6.656}, "sites": [["Cs", "2c", "1/3", "2/3", 0.25], ["Cd", "2a", 0, 0, 0], ["Br", "6h", 0.8321, 0.6642, 0.25]], "relaxed_in": "r²SCAN+rVV10", "starting_structure": "a measured one from the Crystallography Open Database"}, "values": {"host_band_gap_eV": 4.12, "stable_charges": [1, -1], "transition_levels": [{"charges": "+1/-1", "above_valence_band_eV": 3.02, "below_conduction_band_eV": 1.1}]}, "ground_state": {"method": "r²SCAN+rVV10", "program": "our DFT code", "energy_above_hull_meV_per_atom": 0, "magnetic_order": "none"}, "notes_on_the_results": {"notes": ["VASP then ran HSE06 on three of the defect's structures and on the perfect cell, with the atoms held. Those are the states that were stable in r²SCAN or might become so, and the hybrid hasn't tested any other charge. The valence-band top is the perfect cell's highest level, moved by r²SCAN's step from its k-point to the true top, and the gap of 4.1 eV is HSE06's by our DFT code.", "As the Fermi level rises through the gap, the defect's charge goes from +1 to −1. (+1/−1) lies 3.02 eV above the valence-band top and 1.10 eV below the conduction-band bottom. It takes more than one electron at once (negative U), and there the charge 0 lies 0.15 eV higher.", "Counting from the valence-band top, the study from r²SCAN+rVV10's energies, in the same gap, has (+1/−1) at 2.92 eV.", "At a charge of +1, its 2 nearest Cd (at first 2.78 Å away) move about 0.25 Å outwards. At a charge of −1, its 2 nearest Cd (at first 2.78 Å away) move by 0.5 to 0.7 Å inwards.", "HSE06 often makes so wide a gap too narrow, by a few tenths of an eV or, in the widest, by over 2 eV, so levels may lie further from one edge or both than is given, and one just inside the true gap may be missed.", "The remaining notes are on the crystal's structure and ground state.", "The crystal's relaxation began in space group P6_3mc with 10 atoms in the primitive cell, and ended within 0.03 Å of the higher symmetry of space group P6_3/mmc."]}, "run_times": {"this_property": ["Our DFT code, r²SCAN single point, 2 runs (10 atoms): 8 s (36 k-points) and 14 s (150 k-points) on 4 vCPUs (AMD EPYC).", "Our DFT code, r²SCAN single point with band energies, 2 runs (10 atoms, 36 k-points): 10 s (bands at 8 k-points) and 17 s (bands at 40 k-points) on 4 vCPUs (AMD EPYC).", "Our DFT code, HSE06 single point with band energies (10 atoms, 3×3×3 k-mesh, bands at 1 k-point): 64 s on 16 vCPUs (Intel Xeon).", "Our DFT code, r²SCAN single point with band energies (10 atoms, 80 k-points, bands at 4 k-points): 14 s on 4 vCPUs (Intel Xeon 6975P-C).", "Our DFT code, r²SCAN DFPT Γ-point phonons, permittivity and Born charges with their ground state (10 atoms, 36 k-points, further k-points of its own for the field's response): 2.8 min on 4 vCPUs (Intel Xeon Platinum 8175M).", "pydefect, finite-size charge corrections, 8 runs: 2 to 3 s each on 4 vCPUs (AMD EPYC), summing to 22 s.", "Its runs, timed or not, include those on the perfect crystal, and the semilocal search for the defect's structures."]}}